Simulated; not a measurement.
{"formula": "Rh7Sb", "space_group": "Fm-3m", "property": "Bader charges", "method": {"name": "r²SCAN, with Bader's analysis of the density", "program": "our DFT code", "known_error": "In our tests on over 100 crystals, our DFT code's and VASP's mean charges of an element differed by 0.01 e in the median, and by about 0.3 e at most, in perchlorates, where our DFT code's match a calculation with all the electrons."}, "notes": ["Sites are numbered by element in the order of the structure's list, and are given only where an element's atoms differ by 0.05 e or more.", "A Bader charge is not an oxidation state: in a salt it's usually smaller, and in an alloy it also counts how the atoms share the space.", "Our own script averages the atoms' charges, and gives any maximum of the density on a bond between two like atoms of a non-metal or metalloid to those atoms.", "Electrons between the atoms, as in an electride, count as an atom's unless the density has a maximum there.", "The values leave out spin–orbit coupling."], "values": {"mean_charges_e": {"Rh": -0.11, "Sb": 0.79}, "charges_of_unlike_sites_e": {"Rh1": -0.02, "Rh2": -0.13}, "mean_basin_volumes_Å3": {"Rh": 14.4, "Sb": 14.6}}, "structure": {"cell": {"a": 7.724}, "sites": [["Rh", "4a", 0, 0, 0], ["Rh", "24d", 0, 0.25, 0.25], ["Sb", "4b", 0.5, 0.5, 0.5]], "relaxed_in": "r²SCAN", "starting_structure": "a calculated one from the Alexandria database"}, "ground_state": {"method": "r²SCAN", "program": "our DFT code", "energy_above_hull_meV_per_atom": 18, "magnetic_order": "none"}, "run_times": {"this_property": ["Our DFT code, r²SCAN single point with Bader charges (8 atoms, 9×9×9 k-mesh): 10 s on 4 vCPUs (AMD EPYC)."]}}